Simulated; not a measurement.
{"material": "HfO2 with Ca on 3.12% of the cation sites and compensating vacancies on 1.56% of the O sites, as a (001) film at +1% biaxial strain", "wanted": "its permittivity, stiffness and piezoelectric constants", "series": ["Fluorite oxides with 1 Ca on cation sites and 1 anion vacancy, in a cell of 32 formula units, as a (001) film at +1% strain: the host changes", "HfO2 with 1 X on cation sites and 1 anion vacancy, in a cell of 32 formula units, as a (001) film at +1% strain: the element X changes", "HfO2 with 1 Ca on cation sites and 1 anion vacancy, in a cell of 32 formula units, as a (001) film: the strain changes"], "method": "Plane-wave PAW DFT in our DFT code, at 0 K, in a neutral periodic cell of 32 formula units, Hf31CaO63, with a smooth cutoff centred at 570 eV (510 in HSE06). Structures were searched with the learned potential PET-MAD, and relaxed on the forces of r²SCAN+rVV10. The cations are in one fixed quasi-random arrangement. Vacancies and guest anions are on the lowest sites that a search of each stress-free phase found. The search for the tetragonal phase leans against forms in which Hf and Zr lose their eighth bond, so such a form can lie lower. The film is a bulk cell with no surfaces, whose plane is held at this strain from the same composition's stress-free polar phase (positive is tensile). It can stretch and shear out of that plane. The other phases are clamped to that plane, each in the lowest of the orientations that fit it best. One that wasn't found may last in an orientation that fits less well. Values in r²SCAN, PBEsol and LDA are each relaxed again in that functional, on its own lattice. Gaps are between the last filled and the first empty level on four k-points that include Γ, after a search for lower electronic states, and HSE06's are on the r²SCAN+rVV10 structures. Optical permittivities and Born charges are by perturbation theory, on k-points that our DFT code refines. The ions' harmonic response, the stiffness and the Berry phases are by finite differences on the k-point (¼, ¼, ¼).", "definitions": "Permittivities are relative and at fixed strain, stiffnesses are at fixed field, and piezoelectric constants are the proper ones. All are those of one domain, with no part from moving walls, hopping defects or a change of phase. Axes 1, 2 and 3 are x, y and z, which lie along or near each cell's a, b and c. In the polar phase a is the long axis, and c points along the polarisation as counted from the fluorite structure. The tetragonal phase has a cell like the fluorite's, and its fourfold axis is that of its largest shift, which is usually a. d33f is along the normal of the film, with the plane across it clamped. A mean is a third of the trace. Stiffnesses are the slopes of the stress in the strained state, and C13 is that of σ3. The effective polar frequency is that at which one vibration with all the Born charges' strength would give the ions' part of the permittivity. The shifts are means along axis 3, for a field or a strain along it, and linearity is tested only there. Coordinations are Hoppe's effective ones.", "known_errors": ["Mean errors of r²SCAN+rVV10 against measurements at room temperature, with marks that were set beforehand: monoclinic and polar fluorites' static permittivity, 17% on 4 values (mark 25%); bulk yttria-stabilised zirconia's static permittivity, 21% on 4 values (mark 20%) and 44% on 1 change with doping, which misses; doped tetragonal and cubic films' static permittivity, 41% on 6 values (mark 25%), which misses; yttria-stabilised zirconia's optical permittivity, 9% on 1 value (mark 10%).", "For HfO2 and its alloys alone, the sizes were off by these amounts: static permittivity −31 to +145% (8 values).", "For ZrO2 and its alloys alone, the sizes were off by these amounts: static permittivity −11 to +27% (6 values); optical permittivity +9% (1 value).", "Laboratories differ by up to about half on these permittivities. Stiffnesses, piezoelectric constants, strained films and uncompensated vacancies weren't checked against measurements.", "Against denser k-meshes, in one or two doped cells, the semilocal permittivities, stiffnesses and e33 moved by 0.2% at most, and the shears' e by under 2%, but the one k-point splits tetragonal HfO2's two equal principal values by up to 6%.", "In 16 polar cells VASP, along our DFT code's patterns of shifts, differed on average by 2.9% in the ions' part of ε33, 3.7% in e33 and 0.6% in C33.", "In 3 doped hafnias, the standard deviation between two or three quasi-random arrangements was 0 to 2% in the monoclinic phase's mean static permittivity, 1 to 5% in the polar one's, 18 to 39% in the tetragonal one's and 7 to 43% in e33.", "In 5 doped zirconias, the standard deviation between two or three quasi-random arrangements was 0 to 1% in the monoclinic phase's mean static permittivity, 1 to 10% in the polar one's, 2 to 7% in the tetragonal one's and 3 to 32% in e33."], "phases": {"polar orthorhombic (Pca2₁)": {"mean_static_permittivity": {"r²SCAN+rVV10": 21.9, "r²SCAN": 22.7, "PBEsol": 23.3, "LDA": 21.9}, "static_permittivity_normal_to_the_film": {"r²SCAN+rVV10": 22.6, "r²SCAN": 23.5, "PBEsol": 23.6, "LDA": 22.0}, "static_permittivity_11_22_33": {"r²SCAN+rVV10": [19.4, 23.6, 22.6], "r²SCAN": [19.9, 24.7, 23.5], "PBEsol": [20.7, 25.6, 23.6], "LDA": [19.6, 24.0, 22.0]}, "mean_optical_permittivity": {"r²SCAN+rVV10": 4.67, "r²SCAN": 4.64, "PBEsol": 5.06, "LDA": 5.09}, "e33_C_per_m2": {"r²SCAN+rVV10": -1.59, "r²SCAN": -1.52, "PBEsol": -1.52, "LDA": -1.62}, "e31_C_per_m2": {"r²SCAN+rVV10": -1.9, "r²SCAN": -2.31, "PBEsol": -1.87, "LDA": -1.46}, "e32_C_per_m2": {"r²SCAN+rVV10": -1.53, "r²SCAN": -1.6, "PBEsol": -1.49, "LDA": -1.4}, "e15_C_per_m2": {"r²SCAN+rVV10": -0.34, "r²SCAN": -0.44, "PBEsol": -0.35, "LDA": -0.25}, "e24_C_per_m2": {"r²SCAN+rVV10": 0.5, "r²SCAN": 0.47, "PBEsol": 0.54, "LDA": 0.59}, "d33f_pm_per_V": {"r²SCAN+rVV10": -4.19, "r²SCAN": -4.01, "PBEsol": -4.19, "LDA": -4.29}, "C11_C22_C33_GPa": {"r²SCAN+rVV10": [346, 389, 379], "r²SCAN": [312, 386, 380], "PBEsol": [330, 372, 363], "LDA": [375, 392, 376]}, "C23_C13_C12_GPa": {"r²SCAN+rVV10": [121, 102, 124], "r²SCAN": [119, 90, 110], "PBEsol": [118, 101, 120], "LDA": [127, 120, 142]}, "C44_C55_C66_GPa": {"r²SCAN+rVV10": [91, 83, 119], "r²SCAN": [88, 75, 113], "PBEsol": [84, 77, 112], "LDA": [89, 87, 122]}, "gap_eV": {"r²SCAN+rVV10": 4.02, "r²SCAN": 4.12, "PBEsol": 3.63, "LDA": 3.57, "HSE06": 5.19}, "lattice_constants_A": {"r²SCAN+rVV10": [5.288, 5.071, 5.033], "r²SCAN": [5.303, 5.084, 5.049], "PBEsol": [5.285, 5.071, 5.03], "LDA": [5.237, 5.03, 4.983]}, "what_explains_them_in_r²SCAN+rVV10": {"volume_per_cation_site_A3": 33.74, "density_g_per_cm3": 10.122, "by_element": {"Ca": {"coordination": 5.9, "bond_A": 2.304, "bader_charge_e": 1.58, "mean_born_charge_e": 2.54, "shift_against_O_pm_per_MV_per_cm": 0.82, "shift_against_O_pm_per_percent_of_strain": -2.06}, "Hf": {"coordination": 6.6, "bond_A": 2.135, "bader_charge_e": 2.73, "mean_born_charge_e": 5.17, "shift_against_O_pm_per_MV_per_cm": 0.75, "shift_against_O_pm_per_percent_of_strain": -1.11}, "O": {"coordination": 3.4, "bond_A": 2.137, "bader_charge_e": -1.37, "mean_born_charge_e": -2.58}}, "mean_stress_in_the_plane_GPa": 4.5, "anions'_mean_polar_shift_A": 0.268, "vacancies'_and_guest_anions'_sites": [{"what": "anion vacancy", "bonded_sites": ["Ca", "Hf", "Hf"], "nearest_dopant_A": 2.0}], "effective_polar_frequency_per_cm": 296, "ions'_part_of_the_permittivity_33": {"linear": 18.0, "between fields of ±1 MV/cm": 18.0}, "with_the_ions_clamped": {"e33_C_per_m2": 0.56, "C33_GPa": 435}, "ions'_part_of_e33_C_per_m2": {"linear": -2.15, "between strains of ±0.5%": -2.15}}}, "tetragonal (P4₂/nmc)": {"not_found": "It distorted past our own limits for counting it as that phase. It ended 0.35 Å rms from the pure tetragonal phase, with 0 atoms over 0.7 Å from its sites, and 41% of the way to the polar phase."}, "monoclinic (P2₁/c)": {"orientation": "It has its long axis (when stress-free) along the film's normal and its twofold axis in the film's plane.", "mean_static_permittivity": {"r²SCAN+rVV10": 17.7, "r²SCAN": 18.2, "PBEsol": 18.7, "LDA": 17.8}, "static_permittivity_normal_to_the_film": {"r²SCAN+rVV10": 14.9, "r²SCAN": 15.4, "PBEsol": 15.7, "LDA": 14.7}, "static_permittivity's_principal_values": {"r²SCAN+rVV10": [14.6, 19.1, 19.4], "r²SCAN": [15.1, 19.5, 20.0], "PBEsol": [15.4, 20.3, 20.5], "LDA": [14.5, 19.1, 19.6]}, "mean_optical_permittivity": {"r²SCAN+rVV10": 4.54, "r²SCAN": 4.51, "PBEsol": 4.9, "LDA": 4.93}, "gap_eV": {"r²SCAN+rVV10": 4.29, "r²SCAN": 4.39, "PBEsol": 3.87, "LDA": 3.79, "HSE06": 5.45}, "lattice_constants_A": {"r²SCAN+rVV10": [5.288, 5.071, 5.222], "r²SCAN": [5.303, 5.084, 5.252], "PBEsol": [5.285, 5.071, 5.235], "LDA": [5.237, 5.03, 5.182]}, "what_explains_them_in_r²SCAN+rVV10": {"angles_deg": [99.0, 90.0, 90.0], "volume_per_cation_site_A3": 34.57, "density_g_per_cm3": 9.878, "by_element": {"Ca": {"coordination": 5.9, "bond_A": 2.276, "bader_charge_e": 1.57, "mean_born_charge_e": 2.54, "shift_against_O_pm_per_MV_per_cm": 0.45}, "Hf": {"coordination": 6.7, "bond_A": 2.13, "bader_charge_e": 2.72, "mean_born_charge_e": 5.1, "shift_against_O_pm_per_MV_per_cm": 0.42}, "O": {"coordination": 3.4, "bond_A": 2.133, "bader_charge_e": -1.36, "mean_born_charge_e": -2.55}}, "mean_stress_in_the_plane_GPa": 3.3, "vacancies'_and_guest_anions'_sites": [{"what": "anion vacancy", "bonded_sites": ["Ca", "Hf", "Hf"], "nearest_dopant_A": 2.1}], "effective_polar_frequency_per_cm": 334, "ions'_part_of_the_permittivity_33": {"linear": 10.6, "between fields of ±1 MV/cm": 10.6}}}}, "changes": {"from": "HfO2 with Ca on 3.12% of the cation sites and compensating vacancies on 1.56% of the O sites, as a (001) film at 0% biaxial strain", "the polar phase's static permittivity normal to the film": {"r²SCAN+rVV10": 0.9, "r²SCAN": 1.1, "PBEsol": 0.9, "LDA": 0.6, "methods_agree_on_the_sign": "yes"}, "the polar phase's e33, in C/m²": {"r²SCAN+rVV10": -0.29, "r²SCAN": -0.35, "PBEsol": -0.3, "LDA": -0.26, "methods_agree_on_the_sign": "yes"}, "the polar phase's d33 with its plane clamped, in pm/V": {"r²SCAN+rVV10": -0.93, "r²SCAN": -1.07, "PBEsol": -0.98, "LDA": -0.85, "methods_agree_on_the_sign": "yes"}, "the monoclinic phase's static permittivity normal to the film, with its long axis (when stress-free) along the film's normal and its twofold axis in the film's plane": {"r²SCAN+rVV10": 0.3, "r²SCAN": 0.4, "PBEsol": 0.4, "LDA": 0.2, "methods_agree_on_the_sign": "too close to tell"}}, "r²SCAN+rVV10_structure_of_the_polar_phase": {"cell_A": [[10.575, 0.0, 0.0], [0.0, 10.143, 0.0], [-0.004, 0.012, 10.066]], "fractional_positions": {"Ca": "0.9875 0.9910 0.9953", "Hf": "0.9827 0.9912 0.5011; 0.0146 0.7591 0.7525; 0.0144 0.7584 0.2487; 0.9831 0.4883 0.9968; 0.9814 0.4963 0.5042; 0.0147 0.2582 0.7470; 0.0096 0.2679 0.2689; 0.7678 0.9904 0.7496; 0.7678 0.9910 0.2477; 0.7364 0.7602 0.0017; 0.7334 0.7599 0.5001; 0.7646 0.4907 0.7512; 0.7653 0.4937 0.2483; 0.7324 0.2548 0.0000; 0.7302 0.2558 0.4999; 0.4833 0.9891 0.0008; 0.4819 0.9899 0.5010; 0.5174 0.7579 0.7505; 0.5159 0.7591 0.2512; 0.4889 0.4952 0.9985; 0.4834 0.4921 0.4982; 0.5170 0.2571 0.7486; 0.5160 0.2567 0.2501; 0.2633 0.9867 0.7543; 0.2633 0.9889 0.2532; 0.2335 0.7567 0.0000; 0.2316 0.7580 0.5002; 0.2660 0.4943 0.7465; 0.2658 0.4916 0.2469; 0.2518 0.2628 0.9898; 0.2352 0.2568 0.4990", "O": "0.8624 0.8496 0.8700; 0.8839 0.8550 0.6239; 0.8653 0.8584 0.3774; 0.8747 0.8428 0.1306; 0.9335 0.5863 0.8197; 0.8150 0.5915 0.5718; 0.9315 0.5900 0.3226; 0.8150 0.5846 0.0666; 0.8649 0.3529 0.8764; 0.8832 0.3571 0.6256; 0.8634 0.3573 0.3782; 0.8911 0.3539 0.1278; 0.9269 0.0939 0.8003; 0.8125 0.0872 0.5620; 0.9360 0.0903 0.3160; 0.8157 0.0981 0.0781; 0.6144 0.8939 0.8767; 0.6330 0.8928 0.6254; 0.6136 0.8929 0.3760; 0.6320 0.8959 0.1255; 0.6812 0.6571 0.8207; 0.5653 0.6594 0.5688; 0.6824 0.6590 0.3202; 0.5671 0.6602 0.0725; 0.6150 0.3933 0.8738; 0.6339 0.3928 0.6246; 0.6137 0.3934 0.3744; 0.6376 0.3913 0.1249; 0.6788 0.1569 0.8214; 0.5646 0.1578 0.5711; 0.6810 0.1589 0.3207; 0.5608 0.1591 0.0700; 0.3681 0.8545 0.8771; 0.3823 0.8562 0.6276; 0.3646 0.8546 0.3772; 0.3854 0.8569 0.1265; 0.4330 0.5915 0.8200; 0.3166 0.5907 0.5692; 0.4309 0.5888 0.3173; 0.3153 0.5847 0.0677; 0.3700 0.3592 0.8691; 0.3854 0.3553 0.6213; 0.3626 0.3558 0.3709; 0.3905 0.3579 0.1210; 0.4250 0.0953 0.8266; 0.3142 0.0907 0.5742; 0.4301 0.0905 0.3226; 0.3027 0.0899 0.0733; 0.1247 0.8823 0.8708; 0.1319 0.8955 0.6244; 0.1136 0.8920 0.3767; 0.1399 0.8825 0.1312; 0.1811 0.6534 0.8216; 0.0666 0.6598 0.5730; 0.1832 0.6564 0.3229; 0.0697 0.6473 0.0761; 0.1192 0.3912 0.8769; 0.1360 0.3924 0.6252; 0.1141 0.3991 0.3776; 0.1352 0.3568 0.1254; 0.1719 0.1508 0.8366; 0.0652 0.1632 0.5655; 0.1775 0.1579 0.3189"}}, "run_times": ["one phase's search with PET-MAD, and its r²SCAN+rVV10 relaxations in our DFT code, 6 runs (95 atoms): 601 to 2,834 s each on 4 vCPUs (AMD EPYC).", "one phase's r²SCAN+rVV10 relaxations in our DFT code as a clamped film, with starts and steps from PET-MAD, 3 runs (95 atoms): 96 to 318 s each on 8 vCPUs (AMD EPYC).", "r²SCAN+rVV10 relaxations and responses to fields and strains, for 2 phases, in our DFT code (95 atoms): 1,761 s on 16 vCPUs (AMD EPYC).", "the phases relaxed again in r²SCAN, in our DFT code, with steps from PET-MAD (95 atoms): 106 s on 8 vCPUs (AMD EPYC).", "r²SCAN relaxations and responses to fields and strains, for 2 phases, in our DFT code (95 atoms): 1,072 s on 16 vCPUs (AMD EPYC).", "the phases relaxed again in PBEsol, in our DFT code, with steps from PET-MAD (95 atoms): 103 s on 8 vCPUs (AMD EPYC).", "PBEsol relaxations and responses to fields and strains, for 2 phases, in our DFT code (95 atoms): 851 s on 16 vCPUs (AMD EPYC).", "the phases relaxed again in LDA, in our DFT code, with steps from PET-MAD (95 atoms): 152 s on 8 vCPUs (AMD EPYC).", "LDA relaxations and responses to fields and strains, for 2 phases, in our DFT code (95 atoms): 976 s on 16 vCPUs (AMD EPYC).", "HSE06 single points in our DFT code, with a search for lower electronic states (95 atoms): 22 s on one H200."]}